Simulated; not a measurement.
{"formula": "MnOF", "space_group": "P4_12_12", "property": "lattice thermal conductivity", "of": {"temperature_K": 600}, "method": {"name": "the phonons' Boltzmann equation with three-phonon, four-phonon and isotope scattering but none by spins, and wave-like tunnelling between branches, on forces from r²SCAN+U", "program": "The DFT code, phono3py 4.13 and FourPhonon 1.3, with our own scripts for the force constants", "known_error": "In our test of r²SCAN near 300 K on 44 crystals that are bonded in three dimensions, it lay typically 13% above single crystals' measured values and 50% above polycrystals', and one in ten was off by a factor of 2. None of those was a metal or a magnet, or held hydrogen."}, "notes": ["The crystal is taken as perfectly ordered, and any mixing of its elements on one kind of site, as in a solid solution, would usually lower the conductivity, and greatly if their masses differ widely.", "The conductivity is a mean over directions, for the perfect lattice as it is at 0 K, whether or not that survives to this temperature.", "The forces are those of the ferromagnetic state that was calculated, at 0 K. Heat that the spins carry is left out, and so is their scattering of phonons. That scattering would lower the lattice's part, above all where the spins are disordered. In our test at 300 K, MnF₂, MnO and MnTe, and NiO and Fe₂O₃ with a U, came out at 0.7 to 1.4 times their measured conductivities, but Cr₂O₃ at 3.4 times.", "The strongest bonds set the cubic forces' share, which says little of a loosely held atom.", "The carriers' medians are weighted by the heat that each mode carries, and that of the free path needn't be the product of the other two. These medians follow whichever modes still carry the heat, so more scattering can raise them.", "Branches are counted from the lowest at each wavevector.", "The phonons' mesh has 847 wavevectors, and a listed mode's share of the heat is that of all its equivalent wavevectors together. The modes nearest Γ also stand for the longer waves that the mesh misses, so their shares, and those of the lowest frequencies, depend on the mesh. The four-phonon rates are sampled at random, so the lifetime and share of a mode that is scattered mostly that way can be far off.", "Tunnelling between branches is in the conductivity, and is left out of the shares of the heat and of the medians.", "The heat capacity and the diffusivity too are the vibrations' alone.", "Wavevectors q are in the reciprocal axes of the conventional cell.", "The remaining notes are on the crystal's structure and ground state.", "In our tests on oxides, the gap in r²SCAN with a U missed measured ones by 0.5 eV on average, and was about as often too wide as too narrow.", "r²SCAN+U can choose the wrong magnetic order, or give one to a crystal that really has none."], "caution": "Some of these results are doubtful; see the notes after them.", "structure": {"cell": {"a": 4.566, "c": 6.199}, "sites": [["Mn", "4a", 0.029, 0.029, 0], ["O", "4a", 0.324, 0.324, 0], ["F", "4a", 0.727, 0.727, 0]], "relaxed_in": "r²SCAN+U (U = 1.7 eV on Mn)", "starting_structure": "a calculated one from the Alexandria database"}, "values": {"conductivity_W_per_m_K": 5.5, "conductivity_by_axis_W_per_m_K": {"a": 4.9, "b": 4.9, "c": 6.7}, "isotopically_pure_conductivity_W_per_m_K": 5.5, "conductivity_in_100_nm_grains_W_per_m_K": 4.7, "conductivity_by_axis_within_one_100_nm_grain_W_per_m_K": {"a": 4.2, "b": 4.2, "c": 5.8}, "frequency_below_which_heat_is_carried_in_100_nm_grains_cm-1": {"50%": 113, "90%": 260}, "percent_of_heat_by_the_lowest_three_branches_in_100_nm_grains": 51, "lattice_thermal_diffusivity_mm2_per_s": 1.5, "isochoric_heat_capacity_MJ_per_m3_K": 3.61, "heat_carriers": {"median_free_path_nm": 10, "median_speed_km_per_s": 3.5, "median_lifetime_ps": 2.4, "percent_of_heat_capacity_that_carries_half_the_heat": 1.7}, "frequency_below_which_heat_is_carried_cm-1": {"50%": 103, "90%": 247}, "percent_of_heat_by_frequency_cm-1": {"0 to 50": 20, "50 to 100": 28, "100 to 150": 25, "150 to 200": 11, "200 to 250": 6, "250 to 300": 4, "300 to 350": 2, "over 350": 3}, "percent_of_heat_by_branch": {"1": 33, "2": 16, "3": 7, "4": 16, "5": 3, "6": 4, "7 to 36": 21}, "modes_that_carry_the_most_heat": [{"branch": 1, "at": "q = (1/11, 0, 1/7)", "equivalent_wavevectors": 8, "frequency_cm-1": 33, "speed_km_per_s": 3.4, "lifetime_ps": 25, "percent_of_heat": 3.0}, {"branch": 1, "at": "q = (1/11, 0, 0)", "equivalent_wavevectors": 4, "frequency_cm-1": 28, "speed_km_per_s": 4.2, "lifetime_ps": 28, "percent_of_heat": 2.7}, {"branch": 4, "at": "q = (1/11, 0, 1/7)", "equivalent_wavevectors": 8, "frequency_cm-1": 78, "speed_km_per_s": 7.4, "lifetime_ps": 4.5, "percent_of_heat": 2.6}, {"branch": 1, "at": "q = (2/11, 1/11, 0)", "equivalent_wavevectors": 8, "frequency_cm-1": 50, "speed_km_per_s": 5.8, "lifetime_ps": 6.8, "percent_of_heat": 1.8}, {"branch": 4, "at": "q = (1/11, 1/11, 1/7)", "equivalent_wavevectors": 8, "frequency_cm-1": 96, "speed_km_per_s": 7.4, "lifetime_ps": 3.5, "percent_of_heat": 1.7}, {"branch": 1, "at": "q = (1/11, 1/11, 1/7)", "equivalent_wavevectors": 8, "frequency_cm-1": 39, "speed_km_per_s": 3.8, "lifetime_ps": 13, "percent_of_heat": 1.7}, {"branch": 2, "at": "q = (1/11, 0, 1/7)", "equivalent_wavevectors": 8, "frequency_cm-1": 48, "speed_km_per_s": 4.7, "lifetime_ps": 7.5, "percent_of_heat": 1.7}, {"branch": 4, "at": "q = (2/11, 1/11, 1/7)", "equivalent_wavevectors": 16, "frequency_cm-1": 125, "speed_km_per_s": 6.6, "lifetime_ps": 2.4, "percent_of_heat": 1.6}], "heat_capacity_weighted_anharmonic_linewidth_percent_of_frequency": 3.7, "cubic_forces_at_classical_thermal_displacements_percent_of_harmonic": 22, "four_phonon_percent_of_heat_carrying_phonons_scattering": 17, "tunnelling_percent_of_conductivity": 13}, "ground_state": {"method": "r²SCAN+U", "program": "dft", "energy_above_hull_meV_per_atom": 17, "magnetic_order": "ferromagnetic"}, "notes_on_the_results": {"notes": ["The force constants were fitted to the forces in 118 randomly displaced supercells, without the long-range forces of Born charges, which couldn't be calculated.", "The conductivity would be 21% higher without four-phonon scattering, and 1% lower in the relaxation-time approximation.", "Our own correction for the longest sound waves, which phono3py's mesh samples poorly, gives 8% of the conductivity.", "The grains' walls are taken to scatter every phonon. The conductivity in grains includes 0.73 W/(m K) of tunnelling, which was calculated again with the walls' scattering added to the modes' widths. The values by axis within one grain include tunnelling.", "Tunnelling isn't calculated again for the mean values without four-phonon scattering and with one isotope of each element, but is held at 0.73 W/(m K).", "By the fitted force constants, the lowest optical mode at Γ is 52 cm⁻¹, moving the atoms mostly perpendicular to c, with 69% of its kinetic energy on F and 29% on O; and the lowest mode of the waves that double the cell, at M, is 101 cm⁻¹, moving the atoms mostly perpendicular to c, with 72% of its kinetic energy on Mn, 16% on O and 11% on F. A mode can be low because its atoms are heavy, so these shares needn't show which atom is held most loosely.", "A separate calculation of its harmonic spectrum, by frozen waves, found no imaginary mode at its own wavevectors.", "The remaining notes are on the crystal's structure and ground state.", "The gap depends on the magnetic order: on the k-points of the final runs in r²SCAN+U, an order with opposed spins at +11.0 meV per Mn has a gap about 0.5 eV wider than the given order's."]}, "run_times": {"this_property": ["Drawing of randomly displaced supercells: 2 s on 4 vCPUs (AMD EPYC).", "r²SCAN+U single point, 122 runs (spin-polarised): from 14 s (36 atoms, 16 k-points) to 60 s (60 atoms, 3×3×3 k-mesh) on 16 vCPUs, summing to 55 min.", "PBEsol+U single point, 6 runs (12 atoms, spin-polarised): from 6 s (36 k-points, light settings) to 21 s (288 k-points) on 4 vCPUs (AMD EPYC), summing to 69 s.", "PBEsol+U search for the lowest filling of the orbitals, 2 runs (12 atoms, 32 k-points, spin-polarised, light settings): 6 to 7 s each on 4 vCPUs (AMD EPYC).", "PBEsol+U relaxation (12 atoms, 150 k-points, spin-polarised, 5 steps): 22 s on 4 vCPUs (AMD EPYC).", "PBEsol+U single point with band energies (12 atoms, 294 k-points, bands at 101 k-points, spin-polarised): 16 s on 16 vCPUs (AMD EPYC).", "PBEsol+U single point with band energies (12 atoms, 294 k-points, bands at 3 k-points, spin-polarised): 14 s on 4 vCPUs (AMD EPYC).", "phono3py and FourPhonon, phonon Boltzmann transport with three-phonon scattering and randomly sampled four-phonon processes, after a fit of force constants to given forces (12 atoms, 847 three-phonon q-points): 5.1 min on 16 vCPUs (AMD EPYC).", "Together these used 16 vCPU-hours."]}}